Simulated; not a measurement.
{"formula": "Mg6PtAu", "space_group": "R-3m", "property": "optical response and colour of a metal", "method": {"name": "r²SCAN", "program": "dft", "known_error": "In our tests on 21 metals, its reflectance near 633 nm missed the measured one by 4 percentage points in the median, but by 19 to 28 in copper, TiN and AuAl₂, and in an earlier test by 38 in VN."}, "notes": ["The spectrum is that of independent particles, without local fields or spin–orbit coupling. The free electrons' damping isn't calculated, but taken as 0.1 eV. The transitions between bands are smeared by 0.1 eV, and their lifetimes, which would smooth peaks and dips, are left out.", "A reflectance is a flat surface's at normal incidence, and the colour is that of its mirror reflection in daylight. They and ε are means over polarisations. The film is free-standing and has that mean ε, and the sunlight is AM1.5G. The sphere is far smaller than the wavelength, and a value for a range is a mean over photon energy. The dip is the lowest clear local minimum from 390 to 750 nm, and its place is only rough.", "The lowest plasmon is taken as the first energy at which ε₁ rises through zero with an ε₂ under 2, or under 5 if that zero is sharp. The strongest peak of energy loss can lie far higher. Over 8 eV ε₁ often grazes zero, so the plasmon can be many eV wide, and another zero could have counted. Its energy hasn't been tested against measurement."], "values": {"unscreened_plasma_energy_of_free_electrons_eV": 7.01, "least_unscreened_plasma_energy_over_polarisations_eV": 6.9, "polarisation_of_plasmon_and_onset": "none, as they are those of the mean ε", "lowest_plasmon_eV": 12.52, "interband_onset_eV": null, "reflectance_percent": {"450 nm": 73, "550 nm": 68, "633 nm": 55, "650 nm": 52}, "permittivity_at_633_nm": {"ε1": 2.3, "ε2": 24}, "dip_in_reflectance": {"wavelength_nm": 700, "reflectance_percent": 47}, "interband_ε2": {"0.5 eV": 47, "0.75 eV": 25, "1 eV": 14, "1.25 eV": 6.7, "1.5 eV": 7.3, "2 eV": 26, "3 eV": 6.8, "5 eV": 3.5}, "colour_CIELAB": {"L*": 85, "a*": -7, "b*": -5, "C*": 9}, "sunlight_absorbed_by_an_opaque_piece_percent": 28, "daylight_through_a_10_nm_film_percent": 16, "width_of_hyperbolic_range_eV": 0.0, "absorption_of_a_small_sphere_in_water_um2_per_um3": {"400 to 700 nm": 14, "700 to 1350 nm": 6.7}, "mean_interband_ε2_from_800_to_2500_nm": 18}, "structure": {"cell": {"a": 4.664, "c": 22.872}, "sites": [["Mg", "6c", 0, 0, 0.1234], ["Mg", "6c", 0, 0, 0.2516], ["Mg", "6c", 0, 0, 0.3735], ["Pt", "3a", 0, 0, 0], ["Au", "3b", 0, 0, 0.5]], "relaxed_in": "r²SCAN", "starting_structure": "a calculated one from the Alexandria database"}, "ground_state": {"method": "r²SCAN", "program": "dft", "energy_above_hull_meV_per_atom": 87, "magnetic_order": "none"}, "notes_on_the_results": {"notes": ["The free electrons' plasma energy is 7.01 eV (7.1 across c and 6.9 along c). The mean ε₁ first rises through zero at 1.75 eV, but with an ε₂ of 14 that is too damped to count as a plasmon. The lowest zero that is sharp, or has little loss, is the plasmon at 12.52 eV.", "Up to 8 eV, the mean ε₂ of the transitions between bands has a local peak of 28 at 2.1 eV. It is already over 1 at 0.3 eV, the lowest energy that is looked at, so no onset is given. A clear window, in which it stays under 1 just above the plasmon, is looked for only where the plasmon lies under 5 eV.", "Between 0.5 and 5 eV, a small sphere of it in water absorbs with its most prominent peak at 1.62 eV, where its cross-section for each volume is 16 μm² per μm³ and ε is −5.4 + 8.7i for the polarisation that absorbs most. By 5 eV that cross-section has risen further, to 148. The sphere's plasmon needs ε₁ near −3.5 and a small ε₂."]}, "run_times": {"this_property": ["r²SCAN single point with independent-particle optics (8 atoms, 500 k-points, 98 bands, k·p interpolation between the k-points): 76 s on 4 vCPUs (Intel Xeon)."]}}